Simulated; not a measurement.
{"formula": "V4Rh4Pd5", "space_group": "I4/m", "property": "relaxed structure and formation energy", "method": {"name": "r²SCAN", "program": "dft", "known_error": "On magnetic metals in our tests, it missed measured formation enthalpies by 0.08 eV per atom and volumes by 2% on average. Its competing phases and elements may have used any of our builds. Put on one zero, their energies agreed within 0.13 meV per atom in nine of ten, but about one magnetic run in fifty ended in another state."}, "notes": ["A learned potential took the relaxation's first steps, and DFT finished it. No distortion of lower symmetry was looked for, except any that an order of spins or orbitals brings, so the crystal may be unstable against one.", "The hull is built from a list of measured and predicted phases of these elements, in the same method. Most of those were relaxed by a learned potential and then loosely by DFT, which in a few left the potential's cell as it was.", "In our tests the cohesive energies of 22 transition metals missed by 0.4 eV per atom on average, and a compound carries its elements' errors in proportion.", "The states at the Fermi level are averaged over about 0.1 eV.", "A label such as Pd1 counts that element's sites, in the structure's order.", "The formation energy is relative to bcc V, fcc Rh and fcc Pd (ferromagnetic in r²SCAN, unlike the real metal; the moments lower that metal by about 10 meV per Pd atom).", "Our list of phases has no other structure of this formula, so none was compared.", "r²SCAN can give a metal moments that are too large, or that the real one lacks, and can choose the wrong order."], "caution": "Some of these results are doubtful; see the notes after them.", "values": {"formation_energy_eV_per_atom": -0.268, "energy_above_hull_meV_per_atom": 93, "cohesive_energy_eV_per_atom": 4.96, "band_gap_eV": 0.0, "states_at_fermi_level_per_eV_per_atom": 0.77, "unenhanced_sommerfeld_coefficient_mJ_per_K2_per_mol_of_atoms": 1.81, "density_g_per_cm3": 10.42, "volume_Å3_per_atom": 14.07, "magnetic_order": "ferromagnetic", "kind_of_order_is_decided_in_this_method": false, "net_moment_μB_per_formula_unit": 3.35, "dimensions_of_bonding": 3, "is_polar": false, "nearest_neighbours_Å": {"V–Rh": 2.53, "V–Pd": 2.59, "Pd–Pd": 2.72}, "neighbours": {"V": "4 Rh (2 at 2.53, 1 at 2.63 and 1 at 2.71 Å), 6 Pd (1 at 2.59, 3 at 2.73 and 2 at 2.74 Å) and 2 V at 2.85 Å [cuboctahedron]", "Rh": "4 V (2 at 2.53, 1 at 2.63 and 1 at 2.71 Å), 3 Pd (2 at 2.68 and 1 at 2.70 Å) and 5 Rh (4 at 2.86 and 1 at 2.98 Å) [cuboctahedron]", "Pd1": "8 Pd at 2.73 Å and 4 V at 2.73 Å [cuboctahedron]", "Pd2": "5 V (1 at 2.59, 2 at 2.73 and 2 at 2.74 Å), 3 Rh (2 at 2.68 and 1 at 2.70 Å) and 4 Pd (2 at 2.72 and 2 at 2.73 Å) [cuboctahedron]"}, "lowest_mixture_of_other_formulas": [{"formula": "VPd2", "space_group": "Immm", "share_of_atoms": 0.577, "formation_energy_eV_per_atom": -0.314, "structure_is_from": "the Materials Project"}, {"formula": "VRh3", "space_group": "P6_3/mmc", "share_of_atoms": 0.385, "formation_energy_eV_per_atom": -0.424, "structure_is_from": "the Materials Project"}, {"formula": "VRh", "space_group": "Cmmm", "share_of_atoms": 0.038, "formation_energy_eV_per_atom": -0.442, "structure_is_from": "the Materials Project"}], "energy_above_that_mixture_meV_per_atom": 93}, "structure": {"cell": {"a": 9.724, "c": 3.869}, "sites": [["V", "8h", 0.1426, 0.2417, 0], ["Rh", "8h", 0.0918, 0.6228, 0], ["Pd", "2a", 0, 0, 0], ["Pd", "8h", 0.3089, 0.4501, 0]], "relaxed_in": "r²SCAN", "before_relaxation": {"source": "a calculated one from the Alexandria database", "space_group": "I4/m", "cell": {"a": 9.809, "c": 3.905}, "sites": [["V", "8h", 0.1386, 0.2437, 0], ["Rh", "8h", 0.0957, 0.6242, 0], ["Pd", "2a", 0, 0, 0], ["Pd", "8h", 0.3089, 0.4489, 0]]}}, "notes_on_the_results": {"notes": ["The VRh₃ in the mixture lies 9 meV per atom below a measured form, which is in space group Pm-3m (COD 1523066).", "The magnetic order is undecided, since the lowest states are too close to rank with confidence."]}, "run_times": {"relaxation_and_ground_state": ["The learned potential PET-OMat, first guess at the structure, which DFT may not use (13 atoms): 9 s on 4 vCPUs (AMD EPYC).", "r²SCAN single point, 2 runs (13 atoms): 20 s (48 k-points, spin-polarised) and 25 s (320 k-points, light settings) on 4 vCPUs (Intel Xeon).", "r²SCAN single point, 16 runs (spin-polarised): from 18 s (13 atoms, 320 k-points, light settings) to 12 min (52 atoms, 192 k-points) on 16 vCPUs, summing to 29 min.", "r²SCAN relaxation, 3 runs (spin-polarised): from 38 s (13 atoms, 192 k-points, 6 steps) to 6.1 min (52 atoms, 72 k-points, 7 steps) on 16 vCPUs (Intel Xeon), summing to 7.6 min.", "r²SCAN single point, with its SCF unconverged (26 atoms, 160 k-points, spin-polarised, light settings): 19 min on 16 vCPUs (Intel Xeon).", "r²SCAN single point (26 atoms, 160 k-points, spin-polarised, light settings): 12 min on 32 vCPUs (Intel Xeon).", "r²SCAN single point with band energies (13 atoms, 768 k-points, bands at 195 k-points, spin-polarised): 2.7 min on 16 vCPUs (Intel Xeon).", "Together these used 22 vCPU-hours."]}}